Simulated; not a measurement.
{"series": "The Y adatom on Al3Y (D019)", "what_changes": "the face", "about": "These values are gathered from the members' own records, and the series may have further members that aren't given here. A pair of members is compared in the methods that have both. The methods disagree on it if two put it in opposite orders, each by more than any stated margin, and it's otherwise too close to tell if one is within that margin. Signs are counted likewise. A percentage is null where the mean size is within the margin. Agreement between methods doesn't show that they're right.", "quantities": [{"quantity": "its migration barrier in the easiest direction, in eV", "methods_and_checks": ["Plane-wave DFT, on the structures of each member's meta-GGA, which began from a learned potential's search. PBEsol and RPBE are single points. A migration barrier is the highest saddle of the lowest route found on which the defect advances without end, over the lowest form that has the same atoms, which needn't lie on that route. The faces are bare and relaxed, and are ideal cuts unless a note says otherwise. A plane's energy here is the mean of an ideal cut's two sides, so a single face of another plane can be lower. This method missed its lab check. The main method differed from 11 measured barriers of a metal's own adatom, on faces of Al, Cu, Ir, Rh and W, by 22% on average (9 too high), and gave no value for 1 more. Our limit for passing is 20%. Vacancies, formation energies and compounds' faces are unchecked."], "members": [{"member": "(0001)", "note": "Its cell has 60 sites. From the route's own lowest form its barrier is 0.94 eV in r²SCAN. Some of its structures, but not all, have moments on the slab's held underside, and their magnetism lowers them by up to 0.05 eV in r²SCAN. So that much of its energies' differences may not be the defect's own. In r²SCAN the Al adatom on (0001) forms for under 0.15 eV, so in equilibrium this face wouldn't stay as it was cut.", "r²SCAN": 2.05, "PBEsol": 1.66, "RPBE": 1.77}, {"member": "(10-10)", "note": "Its cell has 64 sites.", "r²SCAN": 1.93, "PBEsol": 1.97, "RPBE": 1.82}, {"member": "(10-11)", "note": "Its cell has 72 sites. In r²SCAN the Y adatom on (10-11) rests at 0 K as Y on Al's site and Al adatom, which is 0.39 eV lower, and its barrier counts from there. From the route's own lowest form its barrier is 0.35 eV in r²SCAN. In r²SCAN the Al adatom on (10-11) forms for under 0.15 eV, so in equilibrium this face wouldn't stay as it was cut.", "r²SCAN": 0.74, "PBEsol": 0.67, "RPBE": 0.68}], "agreement": {"margin": 0.05, "all methods": {"on_each_member's_sign": {"agree": 3, "disagree": 0}, "on_each_pair's_order": {"agree": 2, "disagree": 1}}, "PBEsol against r²SCAN": {"on_each_member's_sign": {"agree": 3, "disagree": 0}, "on_each_pair's_order": {"agree": 2, "disagree": 1}, "mean_difference": -0.14, "mean_absolute_difference_as_percent_of_the_mean_size": 10.6, "mean_absolute_difference_in_changes_between_members_as_percent_of_their_mean_size": 32.8}, "RPBE against r²SCAN": {"on_each_member's_sign": {"agree": 3, "disagree": 0}, "on_each_pair's_order": {"agree": 2, "disagree": 0, "too_close_to_tell": 1}, "mean_difference": -0.15, "mean_absolute_difference_as_percent_of_the_mean_size": 9.5, "mean_absolute_difference_in_changes_between_members_as_percent_of_their_mean_size": 16.8}}}, {"quantity": "its activation energy in the easiest direction, with its effective formation from the bulk at the exact composition, in eV", "methods_and_checks": ["Plane-wave DFT, on the structures of each member's meta-GGA, which began from a learned potential's search. PBEsol and RPBE are single points. A migration barrier is the highest saddle of the lowest route found on which the defect advances without end, over the lowest form that has the same atoms, which needn't lie on that route. The faces are bare and relaxed, and are ideal cuts unless a note says otherwise. A plane's energy here is the mean of an ideal cut's two sides, so a single face of another plane can be lower. This method missed its lab check. The main method differed from 11 measured barriers of a metal's own adatom, on faces of Al, Cu, Ir, Rh and W, by 22% on average (9 too high), and gave no value for 1 more. Our limit for passing is 20%. Vacancies, formation energies and compounds' faces are unchecked."], "members": [{"member": "(0001)", "note": "Its cell has 60 sites. From the route's own lowest form its barrier is 0.94 eV in r²SCAN. Some of its structures, but not all, have moments on the slab's held underside, and their magnetism lowers them by up to 0.05 eV in r²SCAN. So that much of its energies' differences may not be the defect's own. In r²SCAN the Al adatom on (0001) forms for under 0.15 eV, so in equilibrium this face wouldn't stay as it was cut.", "r²SCAN": 2.43, "PBEsol": 2.17, "RPBE": 2.13}, {"member": "(10-10)", "note": "Its cell has 64 sites.", "r²SCAN": 3.64, "PBEsol": 3.38, "RPBE": 3.28}, {"member": "(10-11)", "note": "Its cell has 72 sites. In r²SCAN the Y adatom on (10-11) rests at 0 K as Y on Al's site and Al adatom, which is 0.39 eV lower, and its barrier counts from there. From the route's own lowest form its barrier is 0.35 eV in r²SCAN. In r²SCAN the Al adatom on (10-11) forms for under 0.15 eV, so in equilibrium this face wouldn't stay as it was cut.", "r²SCAN": 2.21, "PBEsol": 1.93, "RPBE": 1.94}], "agreement": {"margin": 0.05, "all methods": {"on_each_member's_sign": {"agree": 3, "disagree": 0}, "on_each_pair's_order": {"agree": 3, "disagree": 0}}, "PBEsol against r²SCAN": {"on_each_member's_sign": {"agree": 3, "disagree": 0}, "on_each_pair's_order": {"agree": 3, "disagree": 0}, "mean_difference": -0.267, "mean_absolute_difference_as_percent_of_the_mean_size": 9.7, "mean_absolute_difference_in_changes_between_members_as_percent_of_their_mean_size": 1.4}, "RPBE against r²SCAN": {"on_each_member's_sign": {"agree": 3, "disagree": 0}, "on_each_pair's_order": {"agree": 3, "disagree": 0}, "mean_difference": -0.31, "mean_absolute_difference_as_percent_of_the_mean_size": 11.2, "mean_absolute_difference_in_changes_between_members_as_percent_of_their_mean_size": 6.3}}}]}